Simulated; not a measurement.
{"formula": "CuGaCl4", "space_group": "Pna2_1", "property": "band gap", "method": {"name": "HSE06, without phonons or spin–orbit coupling, but for the values that name the coupling", "program": "dft", "known_error": "In our tests on 80 compounds of Cu or Ag, HSE06 missed the measured gap by 0.35 eV on average, and was usually too narrow."}, "structure": {"cell": {"a": 12.838, "b": 7.704, "c": 6.152}, "sites": [["Cu", "4a", 0.1633, 0.0077, 0], ["Ga", "4a", 0.0872, 0.7578, 0.4958], ["Cl", "4a", 0.0744, 0.2516, 0.8801], ["Cl", "4a", 0.0924, 0.7578, 0.8529], ["Cl", "4a", 0.1644, 0.9933, 0.3745], ["Cl", "4a", 0.1665, 0.5248, 0.3737]], "relaxed_in": "r²SCAN", "starting_structure": "a calculated one from the Materials Cloud three-dimensional crystals database, as copied in the data set Massive Atomic Diversity"}, "values": {"band_gap_eV": 3.83, "gap_type": "direct", "valence_top_at": "Γ", "conduction_bottom_at": "Γ", "least_direct_gap_eV": 3.83, "band_gap_with_spin_orbit_eV": 3.8}, "ground_state": {"method": "r²SCAN", "program": "dft", "energy_above_hull_meV_per_atom": 0, "band_gap_eV": 2.35, "magnetic_order": "none"}, "notes_on_the_results": {"notes": ["The gap with spin–orbit coupling is HSE06's, less the 0.03 eV that the coupling takes from the gap in r²SCAN on this structure."]}, "run_times": {"this_property": ["HSE06 single point with band energies (24 atoms, 18 k-points, bands at 6 k-points): 35 s on 32 vCPUs (AMD EPYC).", "r²SCAN+SOC single point with band energies (24 atoms, 18 k-points, with a search for the band edges over many further k-points): 2.9 min on 16 vCPUs (AMD EPYC).", "Together these used 66 vCPU-minutes.", "Of these, the runs added for a study of the band edges with spin–orbit coupling (methods run: r²SCAN+SOC) used 47 vCPU-minutes.", "A calculation may also rest on runs that weren't added for it."]}}